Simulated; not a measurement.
{"formula": "WMo3Te2S6", "space_group": "P-6m2", "property": "lattice thermal conductivity", "of": {"temperature_K": 600}, "method": {"name": "the phonons' Boltzmann equation with three-phonon, four-phonon and isotope scattering but none by electrons, and wave-like tunnelling between branches, on forces from r²SCAN+rVV10", "program": "The DFT code, phono3py 4.13 and FourPhonon 1.3, with our own scripts for the force constants", "known_error": "In our test of r²SCAN+rVV10 near 300 K on 14 crystals of layers or chains, and none of molecules, it was typically a factor of 1.4 from the measured value, and mostly too high. None of those was a metal or a magnet, or held hydrogen."}, "notes": ["W and Mo are ordered here on sites with like surroundings, over which a real sample may mix them at random. The conductivity is the ordered model's. Scattering by disorder is left out, so the disordered alloy's may be several times lower, above all where it mixes unlike masses.", "The conductivity is a mean over directions, for the perfect lattice as it is at 0 K, whether or not that survives to this temperature.", "The force constants were fitted to the forces in 90 randomly displaced supercells, without the long-range forces of Born charges, which need a gap.", "Across weak bonds the value is the least sure: in three layered crystals, other random supercells moved it by 11 to 24%, and the ratio of the best direction to the worst by up to 37%.", "The strongest bonds set the cubic forces' share, which says little of a loosely held atom.", "The carriers' medians are weighted by the heat that each mode carries, and that of the free path needn't be the product of the other two. These medians follow whichever modes still carry the heat, so more scattering can raise them.", "The carriers' speed along a direction is only its part that way, and the figures that name no direction are of the mean.", "Branches are counted from the lowest at each wavevector.", "The phonons' mesh has 675 wavevectors, and a listed mode's share of the heat is that of all its equivalent wavevectors together. The modes nearest Γ also stand for the longer waves that the mesh misses, so their shares, and those of the lowest frequencies, depend on the mesh.", "The grains' walls are taken to scatter every phonon. The values by axis within one grain include tunnelling.", "An element's sites are numbered in the order in which the structure lists them.", "The heat capacity and the diffusivity too are the vibrations' alone.", "The supercells' electrons are smeared by 0.2 eV, which weakens any anomaly that comes from the Fermi surface.", "Wavevectors q are in the reciprocal axes of the conventional cell.", "The values leave out spin–orbit coupling."], "caution": "Some of these results are doubtful; see the notes after them.", "values": {"conductivity_W_per_m_K": 24, "conductivity_by_axis_W_per_m_K": {"a": 36, "b": 36, "c": 0.53}, "isotopically_pure_conductivity_W_per_m_K": 27, "conductivity_in_100_nm_grains_W_per_m_K": 14, "conductivity_by_axis_within_one_100_nm_grain_W_per_m_K": {"a": 21, "b": 21, "c": 0.23}, "frequency_below_which_heat_is_carried_in_100_nm_grains_cm-1": {"50%": 108, "90%": 159}, "percent_of_heat_by_the_lowest_three_branches_in_100_nm_grains": 16, "lattice_thermal_diffusivity_mm2_per_s": 12, "isochoric_heat_capacity_MJ_per_m3_K": 2.03, "heat_carriers": {"median_free_path_nm": 81, "median_speed_km_per_s": 2.9, "median_lifetime_ps": 18, "percent_of_heat_capacity_that_carries_half_the_heat": 5.3}, "heat_carriers_along_the_best_direction": {"median_speed_km_per_s": 2.6, "median_lifetime_ps": 18, "percent_of_heat_capacity_that_carries_half_the_heat": 2.9}, "heat_carriers_along_the_worst_direction": {"median_speed_km_per_s": 1.5, "median_lifetime_ps": 87, "percent_of_heat_capacity_that_carries_half_the_heat": 0.03}, "frequency_below_which_heat_is_carried_cm-1": {"50%": 102, "90%": 153}, "percent_of_heat_by_frequency_cm-1": {"0 to 60": 19, "60 to 80": 11, "80 to 100": 18, "100 to 120": 16, "120 to 140": 19, "140 to 160": 9, "160 to 180": 3, "over 180": 4}, "percent_of_heat_by_branch": {"1": 4, "2": 6, "3": 5, "4": 10, "5": 11, "6": 7, "7 to 36": 56}, "modes_that_carry_the_most_heat": [{"branch": 10, "at": "q = (2/15, 1/15, 1/3)", "equivalent_wavevectors": 24, "frequency_cm-1": 103, "speed_km_per_s": 3.8, "lifetime_ps": 32, "percent_of_heat": 1.9}, {"branch": 10, "at": "q = (2/15, 0, 1/3)", "equivalent_wavevectors": 12, "frequency_cm-1": 83, "speed_km_per_s": 4.4, "lifetime_ps": 45, "percent_of_heat": 1.5}, {"branch": 10, "at": "q = (1/5, 1/15, 1/3)", "equivalent_wavevectors": 24, "frequency_cm-1": 128, "speed_km_per_s": 2.8, "lifetime_ps": 34, "percent_of_heat": 1.3}, {"branch": 5, "at": "q = (4/15, 2/15, 1/3)", "equivalent_wavevectors": 24, "frequency_cm-1": 124, "speed_km_per_s": 2.1, "lifetime_ps": 85, "percent_of_heat": 1.2}, {"branch": 11, "at": "q = (2/15, 1/15, 1/3)", "equivalent_wavevectors": 24, "frequency_cm-1": 124, "speed_km_per_s": 4.8, "lifetime_ps": 14, "percent_of_heat": 1.2}, {"branch": 12, "at": "q = (2/15, 1/15, 1/3)", "equivalent_wavevectors": 24, "frequency_cm-1": 124, "speed_km_per_s": 4.8, "lifetime_ps": 12, "percent_of_heat": 1.1}, {"branch": 8, "at": "q = (1/15, 0, 0)", "equivalent_wavevectors": 6, "frequency_cm-1": 43, "speed_km_per_s": 4.4, "lifetime_ps": 34, "percent_of_heat": 1.1}, {"branch": 10, "at": "q = (2/15, 1/15, 0)", "equivalent_wavevectors": 12, "frequency_cm-1": 103, "speed_km_per_s": 3.8, "lifetime_ps": 36, "percent_of_heat": 1.1}], "heat_capacity_weighted_anharmonic_linewidth_percent_of_frequency": 0.64, "cubic_forces_at_classical_thermal_displacements_percent_of_harmonic": 17, "four_phonon_percent_of_heat_carrying_phonons_scattering": 8, "tunnelling_percent_of_conductivity": 0}, "structure": {"cell": {"a": 3.254, "c": 25.834}, "sites": [["W", "1a", 0, 0, 0], ["Mo", "1b", 0, 0, 0.5], ["Mo", "2h", "1/3", "2/3", 0.2387], ["Te", "2h", "1/3", "2/3", 0.4259], ["S", "2g", 0, 0, 0.1795], ["S", "2g", 0, 0, 0.2979], ["S", "2h", "1/3", "2/3", 0.0594]], "relaxed_in": "r²SCAN+rVV10", "starting_structure": "a calculated one from the Alexandria database"}, "ground_state": {"method": "r²SCAN+rVV10", "program": "dft", "energy_above_hull_meV_per_atom": 63, "magnetic_order": "none"}, "notes_on_the_results": {"notes": ["In r²SCAN+rVV10 the crystal has no gap, or one of under 0.1 eV. Heat that electrons carry, which is most of a good metal's, is left out, and so is their scattering of phonons. In our test, InAs, InSb and black phosphorus, whose calculated gaps are under 0.1 eV, came within 13% of their measured conductivities. Cu, TiC and θ-TaN came within 15% of the lattice's part in published calculations that have that scattering, but W was 4 times as high. Al was about 2 to 3.5 times as high as published even without it. TiN, HfN, TaC and NbC, which were checked for their high values, were 4 to 9 times as high as published lattice parts.", "The conductivity would be 15% higher without four-phonon scattering, and 24% lower in the relaxation-time approximation.", "Our own correction for the longest sound waves, which phono3py's mesh samples poorly, gives 2% of the conductivity.", "By the fitted force constants, the lowest optical mode at Γ is 16 cm⁻¹, moving the atoms mostly perpendicular to c, with 42% of its kinetic energy on W, 32% on Te, 14% on S (14% on S3) and 12% on Mo (12% on Mo1); and the lowest mode of the waves that double the cell, at A, is 9 cm⁻¹, moving the atoms mostly perpendicular to c, with 51% of its kinetic energy on Te, 37% on Mo (19% on Mo1 and 18% on Mo2) and 12% on S. Under 40 cm⁻¹ the fit can be off by tens of cm⁻¹, and can hide a weak instability. A mode can be low because its atoms are heavy, so these shares needn't show which atom is held most loosely.", "In its harmonic spectrum, by frozen waves, a mode at Γ or on the zone's boundary is too soft, beside the calculation's noise, to be sure of its frequency or that it's real.", "The remaining notes are on the crystal's structure and ground state.", "The ground state's bands, in r²SCAN+rVV10, touch or overlap only slightly, and that functional can close a real gap."]}, "run_times": {"this_property": ["Drawing of randomly displaced supercells: 1 s on 4 vCPUs (Intel Xeon).", "r²SCAN+rVV10 single point, 94 runs: from 10 s (36 atoms, 25 k-points) to 88 s (60 atoms, 48 k-points) on 16 vCPUs, summing to 40 min.", "phono3py and FourPhonon, phonon Boltzmann transport with three-phonon scattering and randomly sampled four-phonon processes, after a fit of force constants to given forces (12 atoms, 675 three-phonon q-points): 3.9 min on 16 vCPUs (AMD EPYC).", "Together these used 12 vCPU-hours."]}}